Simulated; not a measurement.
{"formula": "AgHfF6", "space_group": "Fm-3m", "property": "magnetic ground state among collinear orders", "method": {"name": "r²SCAN", "program": "dft", "known_error": "On insulators without a U in our tests, it told rightly whether a magnet has a net moment or is an antiferromagnet in 124 of 135, missed measured ordered moments by 0.4 μB on average, and gave an order to 9 of 22 that really have none. Its competing phases and elements may have used one too. Put on one zero, their energies agreed within 0.13 meV per atom in nine of ten, but about one magnetic run in fifty ended in another state."}, "notes": ["The moments are spins alone, and a site's is that within a sphere whose radius is about 0.4 of its atom's shortest bond.", "The values with spin–orbit coupling rest on a further run, with no atom moved and the spins started along c. All the others leave it out."], "caution": "Some of these results are doubtful; see the notes after them.", "structure": {"cell": {"a": 8.409}, "sites": [["Ag", "4a", 0, 0, 0], ["Hf", "4b", 0.5, 0.5, 0.5], ["F", "24e", 0.2621, 0, 0]], "relaxed_in": "r²SCAN", "starting_structure": "a calculated one from the Open Quantum Materials Database"}, "values": {"magnetic_order": "ferromagnetic", "kind_of_order_is_decided_in_this_method": false, "net_moment_μB_per_formula_unit": 1.0, "magnetisation_T": 0.078, "site_moments_μB": {"Ag": 0.65, "F": [0.09, 0.03]}, "with_spin_orbit": {"sizes_of_spin_moments_μB": {"Ag": 0.64}, "net_spin_moment_μB_per_formula_unit": 0.99}, "without_it_on_the_same_k_points": {"sizes_of_spin_moments_μB": {"Ag": 0.65}, "net_spin_moment_μB_per_formula_unit": 1.0}}, "ground_state": {"method": "r²SCAN", "program": "dft", "energy_above_hull_meV_per_atom": 82}, "notes_on_the_results": {"notes": ["The lowest orders that were compared lie within 1 meV per magnetic atom of each other, so in this method the crystal would order only below about 10 K, if at all, unless other pairs of spins couple more strongly.", "Another structure of this formula, one built by analogy with a form of AgTiF₆, in space group P-1, lies 14 meV per atom below the crystal.", "The magnetic order is undecided, since the lowest states are too close to rank with confidence. One of them has opposed spins and no net moment, and the values are for another.", "This is the lowest state found from 20 collinear starts. With the two compared states relaxed and with the full k-points, the best other state, in which the share of Ag–Ag pairs that are opposed is half at 5.91 Å, lies within 0.1 meV per Ag of it.", "Parallel spins gain 102 meV per Ag on leaving the crystal's symmetry, under which the electrons share a degenerate level's orbitals equally. That comes from filling some of those orbitals rather than others, together with the distortion, and mostly from the filling if the atoms hardly move.", "A distortion to a lower symmetry strains the crystal by up to 2.8% and shifts atoms by up to 0.08 Å, which is averaged out in the structure that is given. Before that averaging, Ag has 6 F (2 at 2.06 and 4 at 2.28 Å).", "Without a U, the gap in r²SCAN of a compound with moments on an open d shell can be several times too narrow."]}}